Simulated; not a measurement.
{"formula": "BeP2", "space_group": "C2/c", "property": "dielectric response", "method": {"name": "r²SCAN perturbation theory, at 0 K", "program": "dft", "known_error": "In our tests against measurements, in r²SCAN, electronic permittivities of main-group and closed-shell compounds were typically 4% too high (65 crystals), and static ones under 20 were 4% off (85, mostly measured at room temperature)."}, "notes": ["In our tests on crystals that have gaps under 1.5 eV and no Pb or Bi, the electronic permittivity was up to 40% off.", "The indices and the reflectance, at normal incidence, hold well below the gap and above the vibrations, and the polarisability is by Clausius and Mossotti's relation. A single permittivity is a mean over directions, and the single index and the reflectance follow from the mean electronic permittivity. The principal indices are listed lowest first, and the birefringence is their spread.", "Tensors have x along a and y in the plane of a and b, and a Born tensor is that of the atom at its site's listed position, with a row for each direction of the field. An element's sites are numbered in the structure's order.", "The listed frequencies are harmonic, at Γ and transverse, with each degenerate set given once. Stability away from Γ wasn't calculated."], "values": {"static_permittivity": 9.33, "electronic_permittivity": 9.06, "ionic_permittivity": 0.27, "refractive_index": 3.01, "principal_refractive_indices": [2.979, 3.024, 3.027], "birefringence": 0.047, "reflectance_below_the_gap": 0.251, "electronic_polarisability_Å3_per_formula_unit": 8.24, "static_permittivity_tensor": [[9.4, 0, -0.05], [0, 9.4, 0], [-0.05, 0, 9.19]], "electronic_permittivity_tensor": [[9.15, 0, -0.06], [0, 9.14, 0], [-0.06, 0, 8.89]], "born_charges_e": [{"site": "Be1", "mean": 0.75, "tensor": [[0.66, 0.04, 0.01], [0.04, 0.67, -0.03], [0, 0.02, 0.91]]}, {"site": "Be2", "mean": 0.84, "tensor": [[0.83, 0.17, -0.02], [0.17, 0.83, 0], [0.04, 0.01, 0.86]]}, {"site": "P1", "mean": -0.39, "tensor": [[-0.33, 0, 0.3], [0, -0.39, 0], [0.41, 0, -0.47]]}, {"site": "P2", "mean": -0.47, "tensor": [[-0.47, 0, -0.37], [0, -0.57, 0], [-0.46, 0, -0.38]]}, {"site": "P3", "mean": -0.35, "tensor": [[-0.27, -0.37, 0.13], [-0.38, -0.26, 0.08], [-0.07, -0.02, -0.52]]}, {"site": "P4", "mean": -0.38, "tensor": [[-0.35, 0.55, -0.07], [0.55, -0.36, 0.12], [0.03, -0.07, -0.41]]}, {"site": "P5", "mean": -0.43, "tensor": [[-0.47, -0.13, -0.02], [-0.13, -0.39, -0.34], [0.03, -0.44, -0.42]]}], "infrared_active_frequencies_cm-1": [152, 167, 185, 185, 209, 217, 228, 264, 265, 317, 326, 376, 386, 416, 432, 434, 454, 463, 468, 471, 488, 553, 554, 558, 559, 590, 593, 607, 618, 634, 647, 658, 661], "permittivity_that_each_adds": [0.0, 0.0, 0.0, 0.0, 0.0, 0.0, 0.0, 0.0, 0.0, 0.0, 0.0, 0.0, 0.0, 0.0, 0.0, 0.0, 0.0, 0.0, 0.0, 0.0, 0.01, 0.0, 0.01, 0.02, 0.03, 0.01, 0.0, 0.0, 0.06, 0.03, 0.02, 0.03, 0.02], "other_optical_frequencies_cm-1": [136, 141, 143, 148, 174, 175, 191, 192, 213, 221, 226, 263, 267, 303, 360, 374, 407, 407, 433, 441, 453, 465, 467, 469, 551, 552, 560, 560, 593, 594, 609, 618, 640, 641, 665, 665], "highest_polar_longitudinal_frequency_cm-1": 663}, "structure": {"cell": {"a": 10.04, "b": 10.04, "c": 7.923, "beta": 108.42}, "sites": [["Be", "8f", 0.0835, 0.1865, 0.0766], ["Be", "8f", 0.1703, 0.4394, 0.4268], ["P", "4e", 0, 0.0669, 0.25], ["P", "4e", 0, 0.5578, 0.25], ["P", "8f", 0.0807, 0.312, 0.5796], ["P", "8f", 0.166, 0.064, 0.9159], ["P", "8f", 0.2463, 0.3122, 0.2531]], "relaxed_in": "r²SCAN", "starting_structure": "a calculated one from the Materials Project"}, "ground_state": {"method": "r²SCAN", "program": "dft", "energy_above_hull_meV_per_atom": 0, "magnetic_order": "none"}, "notes_on_the_results": {"notes": ["Of the 0.27 that the ions add to the mean permittivity, 0.06 comes from the vibration at 618 cm⁻¹ (kinetic energy 83% Be and 17% P), 0.03 from that at 634 cm⁻¹ (84% Be and 16% P) and 0.03 from that at 658 cm⁻¹ (78% Be and 22% P). The polar vibrations' mean frequency, weighted by what each adds and taken over inverse squares, is 593 cm⁻¹. That leaves out those under 376 cm⁻¹, which together add only 0.01.", "The lowest optical vibration's kinetic energy is 95% P, and the highest one's 77% Be and 23% P.", "The structure's symmetry forbids piezoelectricity.", "The remaining notes are on the crystal's structure and ground state.", "At its size, the gap in r²SCAN is typically 20 to 40% too narrow, by our tests, and can be under half the real one."]}, "run_times": {"this_property": ["r²SCAN DFPT Γ-point phonons, permittivity and Born charges with their ground state (24 atoms, 60 k-points, 160-point k-mesh for the field's response in a reduced basis): 5.5 min on 16 vCPUs (AMD EPYC)."]}}